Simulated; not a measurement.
{"formula": "Cu2C3N3H5I2", "space_group": "P-1", "property": "surface energy and band edges", "of": {"face": "(-1 1 1)", "terminations": ["HI, with H at 0.32 Å beneath it as cut", "H, with N at 0.38 Å beneath it as cut"]}, "method": {"name": "r²SCAN+rVV10 on a slab, with HSE06 for the band edges that are marked so", "program": "dft", "known_error": "In our tests on ten faces, ionisation energies were on average 0.4 eV off in HSE06 and 0.8 in r²SCAN, and up to 1.1 and 1.7 too low (MgO), and seven faces' affinities 0.3 and 0.4 eV off on average, and up to 0.9 and 1.2; the surface energy is untested."}, "notes": ["The band edges are the crystal's own, and leave out the face's states in the gap, which either side may hold.", "Layers, chains or molecules can stay where the learned potential left them, with forces under the limit, so the outer atoms' moves are unsure.", "The cut breaks 2.0 Cu–I (2.59 to 2.68 Å), 2.0 C–N (1.35 Å) and 1.0 Cu–N (2.01 Å) bonds per nm², besides 1.0 Cu–Cu (2.68 Å) contacts, for the two new faces together.", "The slab's two sides differ, so its energy and stress are their means, and any pair of numbers is in the order of the terminations.", "The slab is bare and stoichiometric. A learned potential (PET-OMat) chose its cut and starting positions, from which r²SCAN+rVV10 relaxed it, with its middle held. A reconstruction may have been missed.", "The values leave out spin–orbit coupling.", "The remaining notes are on the crystal's structure and ground state.", "r²SCAN binds monovalent Cu in halides too weakly against divalent Cu and the metal, by 0.3 to 0.5 eV for each Cu atom in our tests against measurement. So it makes the real CuCl, CuBr and CuI unstable, and halides with less Cu too stable.", "r²SCAN+rVV10 puts Cu's and Ag's filled d levels too high, so such a compound's gap is typically 0.6 to 1.1 eV too narrow, and can close."], "caution": "Some of these results are doubtful; see the notes after them.", "values": {"mean_surface_energy_J_per_m2": null, "ionisation_energy_eV": [4.92, 5.3], "electron_affinity_eV": [2.75, 3.12], "ionisation_energy_hse06_eV": [5.66, 6.02], "electron_affinity_hse06_eV": [2.35, 2.7], "filled_surface_states_above_valence_top_eV": 0.12, "mean_tensile_surface_stress_averaged_over_directions_N_per_m": 0.0, "outer_atoms_move_out_from_slab_middle_A": [{"I": 0.06, "H": 0.0}, {"H": -0.04}]}, "structure": {"cell": {"a": 7.745, "b": 8.319, "c": 8.13, "alpha": 115.98, "beta": 97.9, "gamma": 105.73}, "sites": [["Cu", "2i", 0.0944, -0.0126, 0.1316], ["Cu", "2i", 0.3445, 0.0102, 0.9377], ["C", "2i", -0.0006, 0.3454, 0.6275], ["C", "2i", 0.1684, 0.7255, 0.51], ["C", "2i", 0.2902, 0.2656, 0.61], ["N", "2i", 0.0003, 0.1157, 0.3545], ["N", "2i", 0.0986, 0.2434, 0.5375], ["N", "2i", 0.1627, 0.8647, 0.6746], ["H", "2i", 0.0544, 0.4562, 0.7764], ["H", "2i", 0.2899, 0.6868, 0.5001], ["H", "2i", 0.3005, 0.1243, 0.5468], ["H", "2i", 0.3257, 0.3306, 0.765], ["H", "2i", 0.3843, 0.3577, 0.5711], ["I", "2i", 0.2331, 0.3052, 0.1072], ["I", "2i", 0.3428, 0.8327, 0.1316]], "relaxed_in": "r²SCAN+rVV10", "starting_structure": "a measured one from the Crystallography Open Database", "slab": {"atoms": 150, "thickness_A": 21.4, "surface_cell": {"a": 9.71, "b": 10.43, "gamma": 87.6}}}, "ground_state": {"method": "r²SCAN+rVV10", "program": "dft", "energy_above_hull_meV_per_atom": 226, "magnetic_order": "none"}, "notes_on_the_results": {"notes": ["Relaxed in a learned potential, the crystal would itself distort in this face's cell. That may have lowered the surface energy by up to 0.06 J/m², so it isn't given as a value. The slab's free planes may have distorted too, so its other values are less sure.", "Relaxing moves H atoms by up to 2.2 Å, so the values are of a face that has rearranged, and may no longer end as it was cut."]}, "run_times": {"this_property": ["The learned potential PET-OMat, first guess at the structure, which DFT may not use (30 atoms): 24 s on 4 vCPUs (AMD EPYC).", "The learned potential PET-OMat, screening and relaxations of candidate slabs, 3 runs (at most 128 atoms): from 4.7 min (1 face) to 28 min (14 faces) on 16 vCPUs, summing to 39 min.", "r²SCAN+rVV10 relaxation in a fixed cell, 4 runs (cell with vacuum): from 2.8 min (180 atoms, 2 k-points, 16 steps) to 5.5 min (120 atoms, 2 k-points, 29 steps) on 16 vCPUs, summing to 16 min.", "r²SCAN+rVV10 single point, 9 runs: from 8 s (30 atoms, 36 k-points) to 2.4 min (120 atoms, 6 k-points, cell with vacuum) on 16 vCPUs, summing to 8.3 min.", "r²SCAN+rVV10 single point with band energies, 3 runs: from 11 s (30 atoms, 3×3×3 k-mesh, bands at 1 k-point) to 5.5 min (150 atoms, 6 k-points, bands at 14 k-points, cell with vacuum) on 16 vCPUs (Intel Xeon), summing to 10 min.", "HSE06 single point with band energies (30 atoms, 3×3×3 k-mesh, bands at 4 k-points): 40 s on 32 vCPUs (Intel Xeon).", "HSE06 single point, 2 runs (cell with vacuum): 1.7 min (120 atoms, 2 k-points) and 2.6 min (90 atoms, 4 k-points) on 16 vCPUs (AMD EPYC).", "Together these used 21 vCPU-hours.", "These runs were for 2 cuts of its faces together."]}}